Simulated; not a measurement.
{"formula": "ZnIr2Te4", "space_group": "Fd-3m", "property": "band gap under pressure", "method": {"name": "r²SCAN+rVV10, from cells of slightly less and more volume with the shape and atoms relaxed, at 0 K", "program": "dft", "known_error": "In our tests of r²SCAN on nine mostly stiff crystals without moments, the gap's dE/d ln V was on average 1.0 eV from the measured one and its dE/dP 7 meV per GPa, though a soft crystal's error per GPa can be many times that."}, "notes": ["The slopes leave out spin–orbit coupling, which can change them.", "The remaining notes are on the crystal's structure and ground state.", "Without spin–orbit coupling, a narrow gap in r²SCAN+rVV10 of a compound of Sb, Te, Hg or Tl can be too wide as well as too narrow.", "With spin–orbit coupling a gap in r²SCAN+rVV10 is usually too narrow, so it needn't be nearer the real one than the gap without."], "caution": "Some of these results are doubtful; see the notes after them.", "values": {"gap_slope_with_pressure_meV_per_GPa": null, "gap_slope_with_log_volume_eV": null, "least_direct_gap_slope_with_log_volume_eV": null, "hydrostatic_bulk_modulus_GPa": 86.1}, "structure": {"origin_choice": 2, "cell": {"a": 11.193}, "sites": [["Zn", "8a", 0.125, 0.125, 0.125], ["Ir", "16d", 0.5, 0.5, 0.5], ["Te", "32e", 0.2634, 0.2634, 0.2634]], "relaxed_in": "r²SCAN+rVV10", "starting_structure": "a calculated one from the Open Quantum Materials Database"}, "ground_state": {"method": "r²SCAN+rVV10", "program": "dft", "energy_above_hull_meV_per_atom": 48, "band_gap_eV": 0.65, "band_gap_with_spin_orbit_eV": 0.34, "magnetic_order": "none"}, "notes_on_the_results": {"notes": ["With 2% less and more volume (steps of 0.02 in ln V), and the shape and atoms relaxed, the pressure changes by +1.81 and −1.64 GPa, which is a bulk modulus of 86.1 GPa.", "The r²SCAN+rVV10 gap changes by −48 meV when squeezed and by +29 meV when stretched. Those make no single slope. The squeezed side alone gives a dE/d ln V of 2.41 eV and the stretched side 1.47, and neither counts as a result.", "The least direct gap changes by −14 meV when squeezed and by −31 meV when stretched. Those make no single slope. The squeezed side alone gives a dE/d ln V of 0.72 eV and the stretched side −1.57, and neither counts as a result."]}, "run_times": {"this_property": ["r²SCAN+rVV10 relaxation in a fixed cell, 3 runs (14 atoms, 5×5×5 k-mesh, 3 steps): 9 to 26 s each on 16 vCPUs, summing to 45 s.", "r²SCAN+rVV10 single point with band energies, 3 runs (14 atoms, 4×4×4 k-mesh, bands at 13 k-points): 11 to 15 s each on 4 vCPUs (AMD EPYC), summing to 40 s.", "Together these used 15 vCPU-minutes."]}}